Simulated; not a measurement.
{"formula": "Rb4CdCl6", "space_group": "R-3c", "property": "infrared spectrum", "method": {"name": "r²SCAN+rVV10, from the harmonic vibrations at Γ and the Born charges, with the response to a field in r²SCAN", "program": "dft", "known_error": "In our tests of r²SCAN on 200 measured infrared and Raman lines of 41 crystals, half of the frequencies were within 1.6% and nine in ten within 7%, soft ones worst, but no intensity was compared with a measurement."}, "notes": ["By symmetry, the optical modes are 4A1g + 10Eg, seen in Raman spectra alone; 6A2u + 11Eu, seen in infrared spectra alone; and 5A1u + 6A2g, seen in neither.", "Only a few kinds of bond are examined in naming a mode's motion, so it may also stretch others.", "The lines are at their harmonic, transverse frequencies. Stability away from Γ wasn't calculated. Intensities are areas, averaged over directions and for a mole of the formula as it's written. A relative one has the largest as 100, and is null where symmetry forbids the line. Brackets give the direction of the field that is absorbed. Only the main shares of the kinetic energy are given.", "The remaining notes are on the crystal's structure and ground state.", "The gap of a halide in r²SCAN+rVV10 is typically 25 to 35% too narrow, by our tests."], "structure": {"cell": {"a": 12.319, "c": 15.5}, "sites": [["Rb", "6a", 0, 0, 0.25], ["Rb", "18e", 0.374, 0, 0.25], ["Cd", "6b", 0, 0, 0], ["Cl", "36f", 0.0281, 0.1884, 0.401]], "relaxed_in": "r²SCAN+rVV10", "starting_structure": "a measured one from the Crystallography Open Database"}, "values": {"infrared_active_lines": 17, "strongest_line_cm-1": 148, "its_intensity_km_per_mol": 328, "total_intensity_km_per_mol": 1039, "highest_polar_longitudinal_frequency_cm-1": 212, "lines": [{"frequency_cm-1": 30, "symmetry": "Eg", "relative_intensity": null, "raman_active": true, "kinetic_energy": "Rb 76%, Cl 24%"}, {"frequency_cm-1": 54, "symmetry": "A1g", "relative_intensity": null, "raman_active": true, "kinetic_energy": "Rb 91%"}, {"frequency_cm-1": 58, "symmetry": "Eu (⊥ c)", "relative_intensity": 3, "raman_active": false, "kinetic_energy": "Rb 72%, Cl 16%"}, {"frequency_cm-1": 60, "symmetry": "A1u", "relative_intensity": null, "raman_active": false, "kinetic_energy": "Rb 55%, Cd 30%"}, {"frequency_cm-1": 61, "symmetry": "Eu (⊥ c)", "relative_intensity": 0, "raman_active": false, "kinetic_energy": "Cd 42%, Rb 40%, Cl 19%"}, {"frequency_cm-1": 63, "symmetry": "A2g", "relative_intensity": null, "raman_active": false, "kinetic_energy": "Rb 93%"}, {"frequency_cm-1": 63, "symmetry": "Eu (⊥ c)", "relative_intensity": 0, "raman_active": false, "kinetic_energy": "Rb 89%"}, {"frequency_cm-1": 64, "symmetry": "A2u (∥ c)", "relative_intensity": 0, "raman_active": false, "kinetic_energy": "Rb 70%, Cl 17%"}, {"frequency_cm-1": 64, "symmetry": "Eg", "relative_intensity": null, "raman_active": true, "kinetic_energy": "Rb 98%"}, {"frequency_cm-1": 73, "symmetry": "A2g", "relative_intensity": null, "raman_active": false, "kinetic_energy": "Rb 68%, Cl 32%"}, {"frequency_cm-1": 76, "symmetry": "Eg", "relative_intensity": null, "raman_active": true, "kinetic_energy": "Rb 90%"}, {"frequency_cm-1": 76, "symmetry": "Eu (⊥ c)", "relative_intensity": 6, "raman_active": false, "kinetic_energy": "Rb 48%, Cd 30%, Cl 22%"}, {"frequency_cm-1": 78, "symmetry": "A1u", "relative_intensity": null, "raman_active": false, "kinetic_energy": "Rb 38%, Cd 32%, Cl 30%"}, {"frequency_cm-1": 82, "symmetry": "Eg", "relative_intensity": null, "raman_active": true, "kinetic_energy": "Rb 93%"}, {"frequency_cm-1": 82, "symmetry": "A2u (∥ c)", "relative_intensity": 3, "raman_active": false, "kinetic_energy": "Rb 70%, Cd 17%"}, {"frequency_cm-1": 94, "symmetry": "A2g", "relative_intensity": null, "raman_active": false, "kinetic_energy": "Cl 73%, Rb 27%", "motion": "turns CdCl₆ groups"}, {"frequency_cm-1": 98, "symmetry": "Eu (⊥ c)", "relative_intensity": 12, "raman_active": false, "kinetic_energy": "Rb 69%, Cd 17%"}, {"frequency_cm-1": 104, "symmetry": "A1g", "relative_intensity": null, "raman_active": true, "kinetic_energy": "Cl 91%", "motion": "turns CdCl₆ groups"}, {"frequency_cm-1": 108, "symmetry": "A2u (∥ c)", "relative_intensity": 0, "raman_active": false, "kinetic_energy": "Rb 51%, Cl 24%, Cd 24%"}, {"frequency_cm-1": 110, "symmetry": "A2g", "relative_intensity": null, "raman_active": false, "kinetic_energy": "Rb 84%, Cl 16%"}, {"frequency_cm-1": 111, "symmetry": "A2u (∥ c)", "relative_intensity": 0, "raman_active": false, "kinetic_energy": "Cl 72%, Rb 27%", "motion": "bends CdCl₆ groups"}, {"frequency_cm-1": 112, "symmetry": "Eg", "relative_intensity": null, "raman_active": true, "kinetic_energy": "Cl 96%", "motion": "turns CdCl₆ groups"}, {"frequency_cm-1": 118, "symmetry": "A1u", "relative_intensity": null, "raman_active": false, "kinetic_energy": "Cl 91%", "motion": "bends CdCl₆ groups"}, {"frequency_cm-1": 122, "symmetry": "Eg", "relative_intensity": null, "raman_active": true, "kinetic_energy": "Cl 81%, Rb 19%", "motion": "turns CdCl₆ groups"}, {"frequency_cm-1": 122, "symmetry": "Eu (⊥ c)", "relative_intensity": 67, "raman_active": false, "kinetic_energy": "Cl 71%, Cd 19%", "motion": "bends CdCl₆ groups"}, {"frequency_cm-1": 125, "symmetry": "Eu (⊥ c)", "relative_intensity": 19, "raman_active": false, "kinetic_energy": "Cl 86%", "motion": "bends CdCl₆ groups"}, {"frequency_cm-1": 140, "symmetry": "Eg", "relative_intensity": null, "raman_active": true, "kinetic_energy": "Cl 96%", "motion": "bends CdCl₆ groups"}, {"frequency_cm-1": 141, "symmetry": "Eg", "relative_intensity": null, "raman_active": true, "kinetic_energy": "Cl 97%", "motion": "stretches Cd–Cl antisymmetrically"}, {"frequency_cm-1": 148, "symmetry": "Eu (⊥ c)", "relative_intensity": 40, "raman_active": false, "kinetic_energy": "Cl 83%", "motion": "bends CdCl₆ groups"}, {"frequency_cm-1": 148, "symmetry": "A2u (∥ c)", "relative_intensity": 100, "raman_active": false, "kinetic_energy": "Cl 63%, Rb 23%"}, {"frequency_cm-1": 151, "symmetry": "Eu (⊥ c)", "relative_intensity": 17, "raman_active": false, "kinetic_energy": "Cl 88%", "motion": "bends CdCl₆ groups"}, {"frequency_cm-1": 154, "symmetry": "Eg", "relative_intensity": null, "raman_active": true, "kinetic_energy": "Cl 93%", "motion": "bends CdCl₆ groups"}, {"frequency_cm-1": 155, "symmetry": "A1u", "relative_intensity": null, "raman_active": false, "kinetic_energy": "Cl 76%, Cd 24%", "motion": "bends CdCl₆ groups"}, {"frequency_cm-1": 164, "symmetry": "A1g", "relative_intensity": null, "raman_active": true, "kinetic_energy": "Cl 100%", "motion": "bends CdCl₆ groups"}, {"frequency_cm-1": 166, "symmetry": "Eg", "relative_intensity": null, "raman_active": true, "kinetic_energy": "Cl 93%", "motion": "stretches Cd–Cl antisymmetrically"}, {"frequency_cm-1": 168, "symmetry": "A2g", "relative_intensity": null, "raman_active": false, "kinetic_energy": "Cl 73%, Rb 27%", "motion": "bends CdCl₆ groups"}, {"frequency_cm-1": 181, "symmetry": "Eu (⊥ c)", "relative_intensity": 16, "raman_active": false, "kinetic_energy": "Cl 84%, Cd 16%", "motion": "stretches Cd–Cl antisymmetrically"}, {"frequency_cm-1": 188, "symmetry": "A2u (∥ c)", "relative_intensity": 7, "raman_active": false, "kinetic_energy": "Cl 79%", "motion": "stretches Cd–Cl antisymmetrically"}, {"frequency_cm-1": 192, "symmetry": "Eu (⊥ c)", "relative_intensity": 26, "raman_active": false, "kinetic_energy": "Cl 80%, Cd 18%", "motion": "stretches Cd–Cl antisymmetrically"}, {"frequency_cm-1": 197, "symmetry": "A1u", "relative_intensity": null, "raman_active": false, "kinetic_energy": "Cl 89%", "motion": "stretches Cd–Cl antisymmetrically"}, {"frequency_cm-1": 218, "symmetry": "A2g", "relative_intensity": null, "raman_active": false, "kinetic_energy": "Cl 100%", "motion": "stretches Cd–Cl symmetrically"}, {"frequency_cm-1": 221, "symmetry": "A1g", "relative_intensity": null, "raman_active": true, "kinetic_energy": "Cl 100%", "motion": "stretches Cd–Cl symmetrically"}]}, "ground_state": {"method": "r²SCAN+rVV10", "program": "dft", "energy_above_hull_meV_per_atom": 0, "magnetic_order": "none"}, "notes_on_the_results": {"notes": ["The Born charges, as means over directions and each element's atoms, are 1.20 for Rb, 2.26 for Cd and −1.17 for Cl. A line's dipole needn't follow from the mean Born charges, since their principal values run from 0.97 to 1.54 for Rb and from −1.49 to −0.99 for Cl."]}, "run_times": {"this_property": ["r²SCAN+rVV10 finite-difference Γ-point phonons with their ground state (22 atoms, 3×3×3 k-mesh): 2.5 min on 16 vCPUs (Intel Xeon).", "r²SCAN DFPT permittivity and Born charges with their ground state (22 atoms, 3×3×3 k-mesh, further k-points of its own for the field's response): 20 s on 16 vCPUs (AMD EPYC).", "Together these used 45 vCPU-minutes."]}}